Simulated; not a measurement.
{"formula": "CuAl", "space_group": "C2/m", "property": "surface energy and work function", "of": {"face": "(2 0 -1)", "termination": "Al, with Cu at 1.51 Å beneath it as cut"}, "method": {"name": "r²SCAN on a slab", "program": "dft", "known_error": "In our r²SCAN tests, work functions were 0.2 eV too low on average and up to 0.7 (37 faces of 16 crystals), and five elements' mean surface energies within 21% of measurement; compounds' are untested."}, "notes": ["The surface stress is rough: in our test on one face of a metal, it went from 0.8 to 1.9 N/m with the mesh and the thickness.", "The cut breaks 43.9 Cu–Al (2.60 to 2.65 Å) and 21.9 Al–Al (2.69 to 2.76 Å) bonds per nm², for the two new faces together.", "The slab is bare and stoichiometric. A learned potential (PET-OMat) chose its cut and starting positions, from which r²SCAN relaxed it. A reconstruction may have been missed, and no other thickness was tried.", "The remaining notes are on the crystal's structure and ground state.", "A crystal with this formula and space group has been made, but this one began from another, predicted structure, and needn't have the same arrangement of atoms."], "structure": {"cell": {"a": 9.453, "b": 2.748, "c": 4.421, "beta": 114.21}, "sites": [["Cu", "4i", 0.1305, 0, 0.3019], ["Al", "4i", 0.382, 0, 0.1982]], "relaxed_in": "r²SCAN", "starting_structure": "a calculated one from the Alexandria database", "slab": {"atoms": 16, "thickness_A": 15.3, "surface_cell": {"a": 2.75, "b": 5.16, "gamma": 74.6}}}, "values": {"surface_energy_J_per_m2": 1.52, "work_function_eV": 4.07, "tensile_surface_stress_averaged_over_directions_N_per_m": -0.9, "outer_atoms_move_out_from_slab_middle_A": {"Al": -0.36}}, "ground_state": {"method": "r²SCAN", "program": "dft", "energy_above_hull_meV_per_atom": 66, "magnetic_order": "none"}, "notes_on_the_results": {"notes": ["The remaining notes are on the crystal's structure and ground state.", "The crystal lies 66 meV per atom above another structure of this formula, a measured one (COD 9017528) in space group C2/m too but with its atoms arranged differently."]}, "run_times": {"this_property": ["The learned potential PET-OMat, first guess at the structure, which DFT may not use (4 atoms): 7 s on 4 vCPUs (AMD EPYC).", "The learned potential PET-OMat, screening and relaxations of candidate slabs, 3 runs (at most 112 atoms): from 35 s (1 face) to 1.9 min (12 faces) on 16 vCPUs (AMD EPYC), summing to 3.0 min.", "r²SCAN relaxation in a fixed cell, 5 runs (16 atoms, cell with vacuum): from 12 s (126 k-points, 5 steps) to 23 s (112 k-points, 4 steps) on 16 vCPUs (AMD EPYC), summing to 86 s.", "r²SCAN single point, 8 runs: from 13 s (4 atoms, 3,740 k-points) to 36 s (16 atoms, 220 k-points, cell with vacuum) on 16 vCPUs (AMD EPYC), summing to 2.9 min.", "Together these used 2.0 vCPU-hours.", "These runs were for 5 cuts of its faces together."]}}